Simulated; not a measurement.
{"formula": "Ta2BAs", "space_group": "P6_3/mmc", "property": "orbital make-up of the electronic states", "method": {"name": "r²SCAN, with Löwdin's projections of the states", "program": "our DFT code", "known_error": "In our tests on 61 crystals, our DFT code and VASP agreed within 0.05 eV on a centre and 1 point on a share nine times in ten, but another choice of orbitals often changes a share by 10 to 60% of itself, and typically moves a centre by 0.1 eV, or by 0.3 for an early metal's d and 0.7 for a metal's p."}, "notes": ["Our DFT code projects the states on free atoms' orbitals, made orthogonal by Löwdin's method, and our own script averages over energy, so counts and shares are approximate.", "A shell's centre is the mean energy of the middle 80% of its filled states, over all its element's atoms, and its marks are the means around their 10% and 90% points. Its count includes its share of the bonds, so a formally empty shell has one too.", "Energies are from the Fermi level, and states are counted down to −17 eV. A shell may have gaps between its marks, so its centre is a mean and needn't be a level. Weight in a distant band can pull a mark far out, and the centre too.", "Densities of states are of both spins, and are converged to about 5%, except beside narrow peaks and in dips. Those at the Fermi level are averaged over about 0.1 eV, so beside a steep edge they take in its tail.", "The rest of the states lies in shells that aren't named, such as most elements' outer s, or in no orbital, as between the atoms. Most metals' empty p shells aren't projected on, so their neighbours' counts and shares take in part of that weight.", "These states are calculated without spin–orbit coupling, which would split Ta 5d."], "values": {"filled_shells": {"Ta 5d": {"electrons_per_atom": 3.9, "centre_eV": -3.26, "lower_mark_eV": -7.5, "upper_mark_eV": -0.8}, "B 2p": {"electrons_per_atom": 2.6, "centre_eV": -3.35, "lower_mark_eV": -5.9, "upper_mark_eV": -1.8}, "As 4s": {"electrons_per_atom": 1.5, "centre_eV": -11.88, "lower_mark_eV": -13.2, "upper_mark_eV": -8.0}, "As 4p": {"electrons_per_atom": 3.6, "centre_eV": -3.93, "lower_mark_eV": -6.4, "upper_mark_eV": -1.4}}, "states_at_the_fermi_level_per_eV_per_atom": 0.2, "mean_states_per_eV_per_atom_in_ranges_from_the_fermi_level": {"−1.5 to 0 eV": 0.36, "−0.3 to 0 eV": 0.21, "0 to 0.3 eV": 0.18, "0 to 1.5 eV": 0.25}, "shares_at_the_fermi_level_percent": {"Ta 5d": 84, "As 4p": 6, "B 2p": 6, "As 4s": 2, "the rest": 3}, "states_at_the_fermi_level_per_eV_per_atom_of_its_element": {"Ta 5d": 0.34, "B 2p": 0.046, "As 4s": 0.013, "As 4p": 0.051}}, "structure": {"cell": {"a": 3.377, "c": 11.905}, "sites": [["Ta", "4f", "1/3", "2/3", 0.5996], ["B", "2a", 0, 0, 0], ["As", "2c", "1/3", "2/3", 0.25]], "relaxed_in": "r²SCAN", "starting_structure": "a calculated one from the Open Quantum Materials Database"}, "ground_state": {"method": "r²SCAN", "program": "our DFT code", "energy_above_hull_meV_per_atom": 0, "magnetic_order": "none"}, "notes_on_the_results": {"notes": ["Within 1.5 eV of the Fermi level the density of states, per eV and atom and averaged over about 0.1 eV, is highest (0.51) at −0.95 eV. Within 1.5 eV of the Fermi level it is lowest (0.16) at +0.35 eV."]}, "run_times": {"this_property": ["Our DFT code, r²SCAN single point with density of states (8 atoms, 432 k-points, 2,904-point k-mesh for the density of states): 29 s on 4 vCPUs (AMD EPYC)."]}}